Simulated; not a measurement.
{"formula": "TbAl3Cl12", "space_group": "P3_112", "property": "surface energy and band edges", "of": {"face": "(1 0 -1 2)", "terminations": ["Cl, with Cl at 0.27 Å, Cl at 0.80 Å, AlCl3 at 0.95 Å, AlCl (out of AlCl2) at 1.13 Å, Cl at 1.30 Å, 3 Cl at 1.86 Å, half a plane of Cl at 2.03 Å, TbAlCl3 at 2.50 Å, Al2Cl at 2.74 Å, AlCl (out of AlCl2) at 2.96 Å and Cl at 3.23 Å beneath it as cut", "Cl (out of AlCl2), with half a plane of Cl at 0.99 Å, Al at 1.38 Å, Cl (out of AlCl2) at 1.81 Å, Al at 2.64 Å and 2 Cl at 3.21 Å beneath it as cut"]}, "method": {"name": "r²SCAN+rVV10 on a slab", "program": "our DFT code"}, "notes": ["The cut isn't flat, but goes round some atoms.", "The cut breaks 0.8 Al–Cl (2.15 Å) and 0.8 Tb–Cl (2.87 Å) bonds per nm², for the two new faces together.", "The slab's two sides differ, so its energy and stress are their means, and any pair of numbers is in the order of the terminations.", "The slab is bare and stoichiometric. A learned potential (PET-OMat) chose its cut and starting positions, from which r²SCAN+rVV10 relaxed it, with its middle held.", "The remaining notes are on the crystal's structure and ground state.", "Tb is calculated as trivalent, with its 4f electrons held in the core, so their moment and levels are left out. Its PAW file is pslibrary's, regenerated with an added f projector that was set by agreement with VASP.", "The gap in r²SCAN+rVV10 is usually too narrow, but the 4f levels that are left out, above all Pr's and Tb's, can really lie inside a wide gap, and make the real one narrower still."], "caution": "Some of these results are doubtful; see the notes after them.", "values": {"mean_surface_energy_J_per_m2": null, "ionisation_energy_eV": null, "electron_affinity_eV": null}, "structure": {"cell": {"a": 10.34, "c": 15.33}, "sites": [["Tb", "3a", 0.1691, 0.8309, "1/3"], ["Al", "3b", 0.9281, 0.0719, "5/6"], ["Al", "6c", 0.0299, 0.4423, 0.2654], ["Cl", "6c", 0.0097, 0.1754, 0.5145], ["Cl", "6c", 0.0207, 0.4787, 0.6087], ["Cl", "6c", 0.1577, 0.3384, 0.2845], ["Cl", "6c", 0.1611, 0.504, 0.8044], ["Cl", "6c", 0.2805, 0.1306, 0.3852], ["Cl", "6c", 0.5006, 0.1814, 0.8755]], "relaxed_in": "r²SCAN+rVV10", "starting_structure": "a calculated one from the Materials Project", "slab": {"atoms": 96, "thickness_A": 11.6, "surface_cell": {"a": 10.34, "b": 23.57, "gamma": 90.0}}}, "ground_state": {"method": "r²SCAN+rVV10", "program": "our DFT code", "energy_above_hull_meV_per_atom": 39, "magnetic_order_without_4f_moments": "none"}, "notes_on_the_results": {"notes": ["More than 3.5 Å below the face, neighbouring atoms move 2.0 Å against each other as the slab relaxes, so it may no longer be a piece of this crystal. So its figures are unreliable, and none is given as a value."], "on_the_method": {"known_error": "None applies, since it gives no value."}}, "run_times": {"this_property": ["The learned potential PET-OMat, first guess at the structure, which DFT may not use (48 atoms): 19 s on 4 vCPUs (AMD EPYC).", "The learned potential PET-OMat, screening and relaxations of candidate slabs, 6 runs: from 9 s (at most 128 atoms) to 9.1 min (at most 200 atoms, 8 faces) on 16 vCPUs, summing to 25 min.", "Our DFT code, r²SCAN+rVV10 single point, 19 runs: from 19 s (48 atoms, 10 k-points) to 15 min (144 atoms, 18 k-points, cell with vacuum) on 16 vCPUs, summing to 46 min.", "Our DFT code, r²SCAN+rVV10 relaxation in a fixed cell, 6 runs (cell with vacuum): from 1.9 min (96 atoms, 4 k-points, 6 steps) to 6.9 min (144 atoms, 2 k-points, 15 steps) on 16 vCPUs, summing to 25 min.", "Our DFT code, r²SCAN+rVV10 single point with band energies, 3 runs: from 13 s (48 atoms, 2×2×2 k-mesh, bands at 1 k-point) to 5.4 min (144 atoms, 4 k-points, bands at 14 k-points, cell with vacuum) on 16 vCPUs, summing to 8.5 min.", "Our DFT code, HSE06 single point, 3 runs: from 1.9 min (48 atoms, 3 k-points) to 60 min (96 atoms, 2 k-points, cell with vacuum) on 32 vCPUs, summing to 96 min.", "Together these used 79 vCPU-hours.", "These runs were for 6 cuts of its faces together."]}}